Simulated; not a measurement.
{"series": "Permittivity and gap: anatase TiO₂ with n times 1 N for O and 1 interstitial H, in the lowest arrangement found, stress-free", "what_changes": "the share", "about": "These values are gathered from the members' own records, and the series may have further members that aren't given here. A pair of members is compared in the methods that have both. The methods disagree on it if two put it in opposite orders, each by more than any stated margin, and it's otherwise too close to tell if one is within that margin. Signs are counted likewise. A percentage is null where the mean size is within the margin. Agreement between methods doesn't show that they're right.", "quantities": [{"quantity": "1000 over the mean static permittivity", "methods_and_checks": [{"for": ["n = 0"], "about": "DFT in VASP at 0 K, in small ordered cells, from structures that the learned potential PET-MAD proposed. Each functional has its own relaxations. A ferroelectric cell's permittivity is that of one frozen domain. So a dopant or strain that makes it more polar can lower it here, and yet raise it at room temperature, by bringing the Curie point nearer. No such permittivity has a check against measurements. Of the checks against measurements that bear on such cells, r²SCAN+rVV10 passed 1 and missed 2, as the members' records say."}, {"for": ["n = 1 in 16 formula units, Ti₁₆HO₃₁N", "n = 1 in 8 formula units, Ti₈HO₁₅N"], "about": "DFT in VASP at 0 K, in small ordered cells, from structures that the learned potential PET-MAD proposed. Each functional has its own relaxations. A ferroelectric cell's permittivity is that of one frozen domain. So a dopant or strain that makes it more polar can lower it here, and yet raise it at room temperature, by bringing the Curie point nearer. No such permittivity has a check against measurements. Of the checks against measurements that bear on such cells, r²SCAN+rVV10 passed 1 and missed 3, as the members' records say. It missed the check of changes with doping and alloying. A doped cell is one arrangement in one shape of cell, either of which can decide the sign of a change."}], "members": [{"member": "n = 0", "r²SCAN+rVV10": 21.0, "PBEsol": 19.3, "LDA": 22.4}, {"member": "n = 1 in 16 formula units, Ti₁₆HO₃₁N", "note": "By formal charges, its ions' shifts give a polarisation in µC/cm² of 2.5 in r²SCAN+rVV10, 2.6 in PBEsol and 2.3 in the LDA.", "r²SCAN+rVV10": 21.1, "PBEsol": 19.7, "LDA": 23.1}, {"member": "n = 1 in 8 formula units, Ti₈HO₁₅N", "note": "By formal charges, its ions' shifts give a polarisation in µC/cm² of 3.8 in r²SCAN+rVV10, 3.9 in PBEsol and 3.2 in the LDA.", "r²SCAN+rVV10": 21.1, "PBEsol": 19.7, "LDA": 23.2}], "agreement": {"margin": 0.4, "all methods": {"on_each_member's_sign": {"agree": 3, "disagree": 0}, "on_each_pair's_order": {"agree": 0, "disagree": 0, "too_close_to_tell": 3}}, "PBEsol against r²SCAN+rVV10": {"on_each_member's_sign": {"agree": 3, "disagree": 0}, "on_each_pair's_order": {"agree": 0, "disagree": 0, "too_close_to_tell": 3}, "mean_difference": -1.5, "mean_absolute_difference_as_percent_of_the_mean_size": 7.1, "mean_absolute_difference_in_changes_between_members_as_percent_of_their_mean_size": null}, "LDA against r²SCAN+rVV10": {"on_each_member's_sign": {"agree": 3, "disagree": 0}, "on_each_pair's_order": {"agree": 0, "disagree": 0, "too_close_to_tell": 3}, "mean_difference": 1.83, "mean_absolute_difference_as_percent_of_the_mean_size": 8.7, "mean_absolute_difference_in_changes_between_members_as_percent_of_their_mean_size": null}}}, {"quantity": "the permittivity between fields of ±1 MV/cm along the most polarisable axis", "methods_and_checks": [{"for": ["n = 0"], "about": "DFT in VASP at 0 K, in small ordered cells, from structures that the learned potential PET-MAD proposed. Each functional has its own relaxations. Of the checks against measurements that bear on such cells, r²SCAN+rVV10 passed none and missed 1, as the members' records say."}, {"for": ["n = 1 in 16 formula units, Ti₁₆HO₃₁N", "n = 1 in 8 formula units, Ti₈HO₁₅N"], "about": "DFT in VASP at 0 K, in small ordered cells, from structures that the learned potential PET-MAD proposed. Each functional has its own relaxations. Of the checks against measurements that bear on such cells, r²SCAN+rVV10 passed none and missed 1, as the members' records say. A doped cell is one arrangement in one shape of cell, either of which can decide the sign of a change."}], "members": [{"member": "n = 0", "r²SCAN+rVV10": 57.3, "PBEsol": 62.6, "LDA": 53.1}, {"member": "n = 1 in 16 formula units, Ti₁₆HO₃₁N", "r²SCAN+rVV10": 58.5, "PBEsol": 63.1, "LDA": 52.5}, {"member": "n = 1 in 8 formula units, Ti₈HO₁₅N", "r²SCAN+rVV10": 60.5, "PBEsol": 65.1, "LDA": 53.1}], "agreement": {"margin": 1.6, "all methods": {"on_each_member's_sign": {"agree": 3, "disagree": 0}, "on_each_pair's_order": {"agree": 0, "disagree": 0, "too_close_to_tell": 3}}, "PBEsol against r²SCAN+rVV10": {"on_each_member's_sign": {"agree": 3, "disagree": 0}, "on_each_pair's_order": {"agree": 2, "disagree": 0, "too_close_to_tell": 1}, "mean_difference": 4.83, "mean_absolute_difference_as_percent_of_the_mean_size": 8.2, "mean_absolute_difference_in_changes_between_members_as_percent_of_their_mean_size": 21.9}, "LDA against r²SCAN+rVV10": {"on_each_member's_sign": {"agree": 3, "disagree": 0}, "on_each_pair's_order": {"agree": 0, "disagree": 0, "too_close_to_tell": 3}, "mean_difference": -5.87, "mean_absolute_difference_as_percent_of_the_mean_size": 10.0, "mean_absolute_difference_in_changes_between_members_as_percent_of_their_mean_size": 100.0}}}, {"quantity": "the gap, in eV", "methods_and_checks": [{"for": ["n = 0"], "about": "DFT in VASP at 0 K, in small ordered cells, from structures that the learned potential PET-MAD proposed. Each functional has its own relaxations, but for the hybrids and any G₀W₀, which are on the r²SCAN+rVV10 structures. Of the checks against measurements that bear on such cells, HSE06 passed 1 and missed none, as the members' records say."}, {"for": ["n = 1 in 16 formula units, Ti₁₆HO₃₁N", "n = 1 in 8 formula units, Ti₈HO₁₅N"], "about": "DFT in VASP at 0 K, in small ordered cells, from structures that the learned potential PET-MAD proposed. Each functional has its own relaxations, but for the hybrids and any G₀W₀, which are on the r²SCAN+rVV10 structures. Of the checks against measurements that bear on such cells, HSE06 passed 1 and missed none, as the members' records say. A doped cell is one arrangement in one shape of cell, either of which can decide the sign of a change."}], "members": [{"member": "n = 0", "r²SCAN+rVV10": 2.55, "PBEsol": 2.14, "LDA": 2.11, "HSE06": 3.69, "dielectric-dependent hybrid": 3.5, "G₀W₀": 3.91}, {"member": "n = 1 in 16 formula units, Ti₁₆HO₃₁N", "r²SCAN+rVV10": 2.33, "PBEsol": 1.95, "LDA": 1.92, "HSE06": 3.4, "dielectric-dependent hybrid": 3.23}, {"member": "n = 1 in 8 formula units, Ti₈HO₁₅N", "r²SCAN+rVV10": 2.34, "PBEsol": 1.95, "LDA": 1.92, "HSE06": 3.41, "dielectric-dependent hybrid": 3.23}], "agreement": {"margin": 0.02, "all methods": {"on_each_member's_sign": {"agree": 3, "disagree": 0}, "on_each_pair's_order": {"agree": 2, "disagree": 0, "too_close_to_tell": 1}}, "PBEsol against r²SCAN+rVV10": {"on_each_member's_sign": {"agree": 3, "disagree": 0}, "on_each_pair's_order": {"agree": 2, "disagree": 0, "too_close_to_tell": 1}, "mean_difference": -0.393, "mean_absolute_difference_as_percent_of_the_mean_size": 16.3, "mean_absolute_difference_in_changes_between_members_as_percent_of_their_mean_size": 13.6}, "LDA against r²SCAN+rVV10": {"on_each_member's_sign": {"agree": 3, "disagree": 0}, "on_each_pair's_order": {"agree": 2, "disagree": 0, "too_close_to_tell": 1}, "mean_difference": -0.423, "mean_absolute_difference_as_percent_of_the_mean_size": 17.6, "mean_absolute_difference_in_changes_between_members_as_percent_of_their_mean_size": 13.6}, "HSE06 against r²SCAN+rVV10": {"on_each_member's_sign": {"agree": 3, "disagree": 0}, "on_each_pair's_order": {"agree": 2, "disagree": 0, "too_close_to_tell": 1}, "mean_difference": 1.09, "mean_absolute_difference_as_percent_of_the_mean_size": 45.4, "mean_absolute_difference_in_changes_between_members_as_percent_of_their_mean_size": 31.8}, "dielectric-dependent hybrid against r²SCAN+rVV10": {"on_each_member's_sign": {"agree": 3, "disagree": 0}, "on_each_pair's_order": {"agree": 2, "disagree": 0, "too_close_to_tell": 1}, "mean_difference": 0.913, "mean_absolute_difference_as_percent_of_the_mean_size": 38.0, "mean_absolute_difference_in_changes_between_members_as_percent_of_their_mean_size": 27.3}}}]}